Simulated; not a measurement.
{"formula": "RuO2", "space_group": "Pa-3", "property": "the elastic constants, and the bulk, shear and Young's moduli, in a hybrid", "method": {"name": "small strains in a hybrid, starting from the crystal as relaxed in B3LYP", "program": "dft", "run_in": "B3LYP", "in_general": "The crystal is strained slightly along each independent direction, in the hybrid that relaxed it and its own magnetic order. Each cell's atoms are relaxed on a coarse k-mesh, and r²SCAN's change of stress on a fine one corrects for that, except in a magnetic or correlated insulator, or where a strain nearly closes r²SCAN's gap. The moduli are Hill's means at 0 K. The DFT code relaxes the crystal and each strained cell's atoms, and gives the stresses. Our own scripts combine them and fit the constants."}, "caution": "Some of these results are doubtful; see the notes after them.", "structure": {"cell": {"a": 4.902}, "sites": [["Ru", "4a", 0, 0, 0], ["O", "8c", 0.3489, 0.3489, 0.3489]], "relaxed_in": "B3LYP", "starting_structure": "a calculated one from the Materials Project"}, "values": {"bulk_modulus_in_GPa": null, "shear_modulus_in_GPa": null, "Young's_modulus_in_GPa": null}, "notes_on_the_results": {"notes": ["There are no reliable elastic constants in B3LYP. A strained cell lies 1.1 meV per atom higher than it would if its stress were linear in the strain, so the stresses give no reliable elastic constants. That can happen where a strain lets an open shell's orbitals or spins settle into another state, or where the crystal is near an instability.", "A linear fit to the stresses all the same gives, in GPa, C₁₁ = 474, C₁₂ = 175, C₄₄ = 177 (atoms relaxed under strains of about 1%, averaged over magnetic domains). Hill's mean of those gives a bulk modulus of 275 GPa and a shear modulus of 166 GPa. These numbers may be far off, and don't count as results."]}, "run_times": {"this_calculation": ["B3LYP relaxation in a fixed cell for the elastic constants, 7 runs (12 atoms, 5×5×5 k-mesh, spin-polarised): from 8.1 min (3 steps) to 26 min (6 steps) on 16 vCPUs, summing to 2.2 h."]}}